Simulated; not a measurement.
{"material": "amorphous Al₀.₉Ti₀.₁O₁.₁₃N₀.₂₈ on GaN", "family": "amorphous insulators on GaN and silicon carbide", "design": {"channel": "GaN", "host": "Al", "guest": "Ti", "share": 0.1, "nitrogen": 0.2}, "what": "band alignment of amorphous Al₀.₉Ti₀.₁O₁.₁₃N₀.₂₈ on GaN(0001)", "method": "The line-up is the mean of 10 stacks in r²SCAN, and the insulator's edges are the median of 6 vibrating cells in dielectric-dependent PBE0. All were quenched with the learned potential PET-MAD. The channel's edges are HSE06's, with spin–orbit coupling. The code is our DFT code, but for the channel's lattice and spin–orbit shift and the permittivity, which are VASP's. The interfaces are abrupt, with no interlayer. A stack has a gap if r²SCAN gives it over 0.3 eV at its one k-point. The others are averaged in, and the barriers are unsound if they are the majority. The optical permittivity is from r²SCAN in VASP.", "check_against_measurements": {"summary": "Barriers for holes were compared with 18 photoemission values from three groups, mostly of simple oxides on GaN. A change of insulator within one group's values was 0.63 eV off, against 1.03 eV for predicting no change, but among the metal oxides alone it was hardly better than predicting no change. Barriers for electrons failed the same check (1.6 eV off, no better than no change), and oxynitrides, the interface's own dipole and the other properties are unchecked.", "properties": {"barrier for holes": {"bar": "missed, with an error in a change of 0.63 eV, where 0.5 was allowed and predicting no change gives 1.03", "least_change_taken_as_resolved": "0.65 eV"}}, "failed": {"barrier for electrons": "an error in a change of 1.63 eV, against a bar of 0.50 and 1.60 for predicting no change"}}, "known_limit": "Against 12 measured cases on GaN and SiC, ten of this method's conduction edges were within about 0.8 eV, as often high as low. MgO's was about 3 eV too low, and that of an oxide of Al and Ti 1.5 eV too high. So a change in the barrier for electrons between insulators was no better than predicting none.", "caveats": ["By our own rule, a cell is partly crystallised if its cations' strongest Bragg peak is over half a perfect crystal's. Glassy ones have 0.15 to 0.4 of it, and some lie between.", "The hybrid's gaps of these glasses can miss those of real films by about 2 eV either way. Silica's is 9.9 eV against a measured 8.9 (Afanas'ev and Stesmans, 2000), and MgO's barriers on GaN are 2.3 eV for holes and 0.1 for electrons, against a measured 1.2 and 2.8 (Supardan and colleagues, 2019)."], "why_null": "On GaN, this method put the conduction edge about 3 eV too low for MgO, and 1.5 eV too high for an oxide of Al and Ti, so it gives no barrier for electrons for insulators like those.", "against_photoemission": "This very pair wasn't compared. In the check's Al₂O₃ on GaN, the insulator's conduction edge over the channel's valence edge is 0.13 eV above the median of 3 series of measurements (whose values span 0.8 eV), and the barrier for holes is within 0.1 eV of the median of 2 series of measurements (whose values span 0.8 eV). Nitrogen moves the valence edge, and this design may miss by another amount.", "percent_of_stacks_with_a_gap": 90.0, "channel_gap_ev": 3.154, "values": {"electron_barrier_ev": null, "hole_barrier_ev": 0.544, "insulator_gap_ev": 5.759}, "standard_errors_of_sampling": {"electron_barrier_ev": null, "hole_barrier_ev": 0.133, "insulator_gap_ev": 0.104}, "partly_crystallised_but_counted_with_the_rest": {"stacks": "0 of 10", "cells_of_the_glass": "0 of 6"}, "definitions": "The barrier for holes is the channel's valence edge less the insulator's, and that for electrons is the insulator's conduction edge less the channel's. By our own rule, the glass's valence edge passes over one filled level for every 20 anions, which in oxides usually puts it 0.2 to 0.7 eV under the highest, and with nitrogen can put it further. Its conduction edge passes over up to as many empty levels that are spread over fewer than ten atoms.", "run_times": ["r²SCAN and HSE06 on the channel's crystal in our DFT code (4 atoms): 11 s on 16 vCPUs (Intel Xeon).", "melt, quench and vibrations of the glass with PET-MAD, 6 runs (123 atoms): 1,137 to 3,068 s each on 4 vCPUs (AMD EPYC, Intel Xeon).", "r²SCAN relaxation of the glass in our DFT code, 6 runs (123 atoms): 226 to 616 s each on 16 vCPUs (Intel Xeon).", "levels of the glass in our DFT code, once with HSE06 and twice with dielectric-dependent PBE0, 6 runs (123 atoms): 211 to 908 s each on 16 vCPUs (Intel Xeon).", "melt and quench of the insulator on the channel with PET-MAD, 10 runs (306 atoms): 1,052 to 1,676 s each on 16 vCPUs (AMD EPYC, Intel Xeon).", "r²SCAN relaxation of the stack in our DFT code, 10 runs (396 atoms): 310 to 916 s each on 16 vCPUs (AMD EPYC, Intel Xeon)."]}